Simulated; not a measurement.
{"title": "Selective deposition: the packing of a layer of BuPO₃H₂ [butylphosphonic acid] on bare Ru(0001)", "series": [{"series": "Selective deposition: a layer of BuPO₃H₂ [butylphosphonic acid] on each surface", "what_changes": "the surface"}, {"series": "Selective deposition: a layer of each inhibitor on bare Ru(0001)", "what_changes": "the inhibitor"}], "layer": "a layer of PC₄H₁₀O₃ from BuPO₃H₂, held by O–Ru bonds", "equation": "BuPO₃H₂ → PC₄H₁₀O₃* + ½ H₂", "notation": "A star marks what is bound to the surface.", "method": {"slab": "The slab was cut from the bulk crystal, with 4 atomic layers. The lowest 2 are held at the bulk's places. Its pattern was then repeated in a wider cell. For this record DFT relaxed all but the 50 held atoms of the slab's 100 (Ru₁₀₀), in a periodic cell of 13.49 by 13.49 Å at 120° (1.57 nm²) that is 27.5 Å high.", "dft": "Plane-wave PAW DFT, with a cutoff of 540 eV (around which the plane waves fade out), a 2×2 mesh of k-points shifted from Γ by 0.5 and 0.5 of a step, Gaussian smearing of 0.2 eV and a dipole correction. Each gas is one molecule in a box, at the same cutoff. Structures were converged on r²SCAN+rVV10's own forces, nearly always to 0.04 eV/Å, and to 0.1 unless a doubt says otherwise, by our optimiser, in which a learned potential only chooses the next point. Each energy is then a single point with a search for lower electronic states, magnetic ones included. The values in optB88-vdW, rev-vdW-DF2 and RPBE are such single points on r²SCAN+rVV10's structures, and not those methods' own minima or saddles. RPBE has no dispersion term, so can put a state that dispersion binds, as it does a large adsorbed molecule, far too high.", "form": "Its form is the product of a first reaction on the clean face: scission of its O–H bond. Our rule on r²SCAN+rVV10's rates picked it as the likeliest to last, of the forms that were calculated. The hydrogen that it leaves on the face is taken to go as H₂, with no barrier calculated. The fragment may well go on to lose more, which this layer leaves out.", "search": "Molecules were added one at a time, from 981 starts in all, which the potential PET-MAD (PET-MAD-S 1.6, learned from r²SCAN without spin), with D3(BJ) added, relaxed and ranked. The molecules could change their sites, and evenly spaced starts were tried too. The best were also annealed from 450 K with a second learned potential. At each listed coverage DFT took a few steps from the best few of each search, and relaxed the lowest. A lower packing may exist.", "lower_forms": "In r²SCAN+rVV10, the search for a precursor's reactions on this layer found the layer with a hole 0.60 eV lower. In r²SCAN+rVV10, the search for a molecule's loss from this layer found the cell with 9 molecules 0.37 eV lower. In r²SCAN+rVV10, a start from the packing of an inhibitor with other tails found the cell with 7 molecules 0.22 eV lower and the cell with 8 molecules 0.11 eV lower. DFT relaxed each such form, in which molecules or protons have moved, and perhaps some of the face's own atoms and bonds. The energies below are the lowest forms', but the structures, their other properties and the run times are the first search's. RPBE wasn't run on all those forms, so some energies lack it."}, "known_errors": ["This method's transition states missed our check against measurements: r²SCAN+rVV10 put 18 of 19, mostly of small molecules on silicon and metals, lower against the gas than experiments do, and was off by 0.38 eV on average (76% of their mean size, or 3.7 decades in a rate at 250 °C), and rev-vdW-DF2 by 0.30 eV (59%). A second check judged r²SCAN+rVV10's mean errors by pass marks that we fixed beforehand. Its measurements are mostly of small molecules, and its desorptions mostly of weakly bound ones, near 200 K. The 55 free-energy barriers to desorption from metals were 22% off, mostly too high, which passes, but is no better than guessing one value for all (rev-vdW-DF2 was 30% off, mostly too low, and misses). Without Au and Ag r²SCAN+rVV10's error is 32%, which would miss. The 31 on bare oxides and graphite were 18% off, which passes (rev-vdW-DF2 was 29% off, and misses). The 20 prefactors of desorption were 1.5 decades off, mostly too high, which only just passes, but is no better than guessing one value for all. The 16 free-energy barriers to a first reaction on metals were 26% off, mostly too low, which misses (rev-vdW-DF2 was 26% off, mostly too low, and misses). The 14 free-energy barriers to a layer's decomposition on metals were 51% off, mostly too high, which misses, and is no better than guessing one value for all (rev-vdW-DF2 was 50% off, and misses). The worst was four times too high, in a perfect layer that left its fragments no free site, and 3 more layers gave no value. The 10 chances that a precursor reacts at a collision were 4.2 decades off, too high in 8, which misses, and is no better than guessing one value for all (rev-vdW-DF2 was 4.0 decades off, too high in 8, and misses). About half of those references are our estimates from the dose that saturates a face, whereas the calculation is for its best site. The 12 chances that H₂ or CH₄ reacts at a collision with a metal were 1.6 decades off, too high in 12, which passes (rev-vdW-DF2 was 1.0 decades off, too high in 10, and passes). The 43 full layers' densities were 27% off, which misses. On metals the outcome was right for 42 of 43 molecules that react on heating, and 18 of 27 that leave whole, which misses. Another 5 of its slowest cases hadn't ended. No rate was checked for a precursor of Mo, Ru or Hf, on a native oxide, or for any precursor on a layer.", "Of 30 random early layers that were searched again, twice as hard and from another seed, 28 (nine on conductors) were compared in r²SCAN+rVV10, as the other two had since been given another form. The full layer's count changed in 10 (36%), by one molecule in seven and by two in three, so its density is rough. At the same coverage the mean energy of adding moved by 0.05 eV on average (4% of its mean size), either way. The first molecule's moved by over 0.1 eV in five, and by 0.69 eV (32%) at most.", "Every molecule takes one form, that of the first on the clean face, and counts only if it lies about as close to the face as that. Later reactions, such as further bonds to the face or cross-links, are left out, as are the barriers to adding each molecule. The cell holds a whole number of molecules, so the density comes in steps of 0.63 per nm². A real layer has disorder and gaps that so small a cell can't show.", "Energies are electronic ones, extrapolated to no smearing, with no zero-point, thermal or entropy terms and no spin–orbit coupling. They hold for this slab and coverage, and the slab's size wasn't varied for this case.", "These are calculated steps on ideal slabs, and no forecast of whether or where a film grows, even where the methods agree. A rule that we built on such steps called 22 of 50 published cases of selective deposition rightly (44%), where always saying “no selectivity” gets 25."], "coverages": {"about": "An energy of adding is the equation's, for each molecule that was added since the row before, and is negative where that is favourable. Heights are those of each molecule's top atom above the clean face's four highest heavy atoms. The hidden share and the widest opening (a circle's diameter) are of the molecules' van der Waals spheres, seen from straight above. The spacing is the mean distance to the nearest molecule's foot. Charges are Bader's, for each molecule's largest fragment. All but the energies are r²SCAN+rVV10's.", "in_order": [{"molecules": 0, "per_nm2": 0.0, "dipole_e_Å": 0.04, "work_function_eV": 5.14}, {"molecules": 1, "per_nm2": 0.6, "energy_of_adding_eV": {"r²SCAN+rVV10": -2.27, "rev-vdW-DF2": -1.89, "optB88-vdW": -2.03, "RPBE": -0.39}, "bonds_to_the_face": {"O–Ru": {"for_each_molecule": 2.0, "mean_Å": 2.1}}, "heights_Å": [5.7], "spacing_Å": 13.5, "hidden_share": 0.25, "widest_opening_Å": 8.4, "charge_e": -0.6, "dipole_e_Å": 0.73, "work_function_eV": 4.34}, {"molecules": 2, "per_nm2": 1.3, "bonds_to_the_face": {"O–Ru": {"for_each_molecule": 2.5, "mean_Å": 2.18}}, "heights_Å": [5.8, 5.9], "spacing_Å": 4.3, "hidden_share": 0.46, "widest_opening_Å": 6.0, "charge_e": -0.62, "dipole_e_Å": 1.12, "work_function_eV": 3.87}, {"molecules": 3, "per_nm2": 1.9, "bonds_to_the_face": {"O–Ru": {"for_each_molecule": 2.3, "mean_Å": 2.18}}, "heights_Å": [5.8, 5.9, 5.9], "spacing_Å": 4.7, "hidden_share": 0.67, "widest_opening_Å": 5.6, "charge_e": -0.63, "dipole_e_Å": 1.46, "work_function_eV": 3.46}, {"molecules": 4, "per_nm2": 2.5, "bonds_to_the_face": {"O–Ru": {"for_each_molecule": 2.2, "mean_Å": 2.17}}, "heights_Å": [5.6, 5.8, 5.9, 8.5], "spacing_Å": 4.9, "hidden_share": 0.8, "widest_opening_Å": 2.3, "charge_e": -0.64, "dipole_e_Å": 1.68, "work_function_eV": 3.19}, {"molecules": 5, "per_nm2": 3.2, "bonds_to_the_face": {"O–Ru": {"for_each_molecule": 2.6, "mean_Å": 2.21}}, "heights_Å": [5.1, 5.9, 6.0, 7.9, 8.1], "spacing_Å": 4.5, "hidden_share": 0.94, "widest_opening_Å": 1.8, "charge_e": -0.64, "dipole_e_Å": 1.81, "work_function_eV": 3.02}, {"molecules": 6, "per_nm2": 3.8, "bonds_to_the_face": {"O–Ru": {"for_each_molecule": 2.7, "mean_Å": 2.2}}, "heights_Å": [5.3, 5.9, 8.1, 8.4, 8.4, 8.5], "spacing_Å": 4.3, "hidden_share": 0.97, "widest_opening_Å": 1.1, "charge_e": -0.63, "dipole_e_Å": 2.02, "work_function_eV": 2.77}, {"molecules": 7, "per_nm2": 4.4, "bonds_to_the_face": {"O–Ru": {"for_each_molecule": 2.9, "mean_Å": 2.21}}, "heights_Å": [7.9, 8.2, 8.2, 8.2, 8.4, 8.4, 8.8], "spacing_Å": 4.3, "hidden_share": 0.99, "widest_opening_Å": 0.7, "charge_e": -0.62, "dipole_e_Å": 2.23, "work_function_eV": 2.5}, {"molecules": 8, "per_nm2": 5.1, "bonds_to_the_face": {"O–Ru": {"for_each_molecule": 2.8, "mean_Å": 2.19}}, "formulas_after_protons_moved": {"PC₄H₁₀O₃": 6, "PC₄H₉O₃": 1, "PC₄H₁₁O₃": 1}, "heights_Å": [8.1, 8.1, 8.4, 8.5, 8.5, 8.6, 8.8, 9.0], "spacing_Å": 3.9, "hidden_share": 1.0, "widest_opening_Å": 0.2, "charge_e": -0.61, "dipole_e_Å": 2.26, "work_function_eV": 2.45}, {"molecules": 9, "per_nm2": 5.7, "is": "the full layer", "energy_of_adding": "In r²SCAN+rVV10 it's -1.14 eV between the first search's packings, and -1.39 between the lowest forms found. What lowered one of the two cells may lower the other too, so it probably lies between those.", "bonds_to_the_face": {"O–Ru": {"for_each_molecule": 2.3, "mean_Å": 2.16}}, "formulas_after_protons_moved": {"PC₄H₁₀O₃": 5, "PC₄H₉O₃": 2, "PC₄H₁₁O₃": 2}, "heights_Å": [8.3, 8.6, 8.7, 8.9, 8.9, 8.9, 8.9, 9.3, 9.3], "spacing_Å": 3.7, "hidden_share": 1.0, "widest_opening_Å": 0.0, "charge_e": -0.6, "dipole_e_Å": 2.0, "work_function_eV": 2.76}, {"molecules": 10, "per_nm2": 6.3, "is": "one more than the full layer", "energy_of_adding": "In r²SCAN+rVV10 it's +3.15 eV between the first search's packings, and +3.52 between the lowest forms found. What lowered one of the two cells may lower the other too, so it probably lies between those.", "bonds_to_the_face": {"O–Ru": {"for_each_molecule": 2.3, "mean_Å": 2.15}}, "formulas_after_protons_moved": {"PC₄H₁₀O₃": 6, "PC₄H₉O₃": 2, "PC₄H₁₁O₃": 2}, "heights_Å": [8.6, 8.8, 8.8, 8.9, 9.0, 9.1, 9.1, 9.5, 9.6, 9.6], "spacing_Å": 3.6, "hidden_share": 1.0, "widest_opening_Å": 0.0, "charge_e": -0.6, "dipole_e_Å": 1.48, "work_function_eV": 3.36}]}, "full_layer": {"criterion": "By our own criterion the layer is full once further molecules would each gain over 1.7 eV less than the first, on average. That is, roughly and within bounds of our own, how much more weakly a molecule could bind and still be taken up and stay at 200 °C.", "molecules": 9, "per_nm2": 5.7, "count_by_each_method_among_the_listed_coverages": {"r²SCAN+rVV10": 9, "rev-vdW-DF2": 9, "optB88-vdW": 9, "RPBE": 7}}, "values": [{"quantity": "the energy of adding the first molecule", "eV": {"r²SCAN+rVV10": -2.27, "rev-vdW-DF2": -1.89, "optB88-vdW": -2.03, "RPBE": -0.39}, "agreement": "The slab's 3 methods with dispersion agree on the sign, and span 0.38 eV, or 17% of r²SCAN+rVV10's value. RPBE, without dispersion, has the same sign as r²SCAN+rVV10."}, {"quantity": "the mean energy of adding a molecule, up to the full layer", "eV": {"r²SCAN+rVV10": -2.38, "rev-vdW-DF2": -1.96, "optB88-vdW": -2.2, "RPBE": 0.29}, "agreement": "The slab's 3 methods with dispersion agree on the sign, and span 0.42 eV, or 18% of r²SCAN+rVV10's value. RPBE, without dispersion, has the opposite sign to r²SCAN+rVV10."}], "notes": ["On a 3×3 mesh of k-points, r²SCAN+rVV10 moves the first molecule's energy by +0.01 eV (0%).", "On a 3×3 mesh of k-points, r²SCAN+rVV10 moves the full layer's mean energy by +0.00 eV (0%)."], "structure": {"about": "The full layer as r²SCAN+rVV10 relaxed it, in Å, without the hydrogens on carbon. The vacuum lies along +z.", "cell_in_the_plane": [[13.49, 0.0], [-6.74, 11.68]], "molecules": ["C 10.11 13.07 20.25; C 10.58 12.14 19.14; C 9.98 12.46 17.77; C 10.34 11.38 16.75; P 9.83 11.56 15.03; O 9.62 10.18 14.45; O 8.43 12.28 14.90; O 10.89 12.46 14.40; H 7.70 11.51 14.80", "C 12.73 0.78 19.65; C 12.03 1.53 18.53; C 12.50 1.16 17.13; C 11.97 -0.20 16.68; P 12.13 -0.54 14.91; O 13.51 -1.19 14.59; O 11.08 -1.58 14.50; O 12.05 0.84 14.29; H 12.15 -3.03 15.06", "C 12.72 9.26 20.34; C 12.02 8.71 19.11; C 12.76 8.97 17.79; C 12.00 8.30 16.67; P 12.27 8.55 14.91; O 10.85 7.88 14.42; O 12.28 9.98 14.45; O 13.32 7.63 14.35; H 10.11 8.51 14.58", "C -0.10 4.94 19.99; C 0.88 4.28 19.03; C 0.49 4.40 17.56; C 1.59 3.82 16.69; P 1.43 3.89 14.90; O 1.39 5.36 14.46; O 2.65 3.12 14.37; O 0.10 3.23 14.48; H 4.15 3.01 14.55", "C 4.48 6.12 20.14; C 4.94 5.07 19.14; C 4.88 5.56 17.69; C 5.38 4.48 16.75; P 5.34 4.74 14.96; O 5.15 3.22 14.46; O 4.11 5.52 14.51; O 6.65 5.25 14.42; H 3.44 6.87 14.73", "C 7.10 1.99 20.25; C 7.70 1.17 19.12; C 7.41 1.74 17.73; C 8.29 1.07 16.68; P 8.10 1.41 14.93; O 9.23 0.62 14.32; O 6.76 0.64 14.45; O 7.96 2.87 14.55; H 5.83 0.86 14.71", "C 7.35 9.19 20.86; C 7.95 9.43 19.48; C 7.28 8.62 18.38; C 7.91 8.90 17.02; P 7.38 7.81 15.70; O 8.13 7.96 14.43; O 7.67 6.43 16.40; O 5.81 7.88 15.56; H 7.74 5.76 15.66", "C 9.63 5.99 20.10; C 9.49 4.98 18.97; C 10.29 5.33 17.72; C 10.18 4.21 16.69; P 10.52 4.48 14.95; O 9.46 5.41 14.40; O 11.94 5.20 14.71; O 10.66 3.10 14.35; H 12.63 4.44 14.69", "C 2.95 9.92 20.89; C 3.59 9.70 19.53; C 2.64 9.11 18.50; C 3.36 8.72 17.20; P 2.23 8.38 15.85; O 3.02 7.78 14.59; O 1.49 7.09 16.41; O 1.44 9.57 15.49; H 1.24 6.50 15.64"], "atoms_of_the_face_that_they_are_bonded_to": "Ru 12.13 0.80 12.26; Ru 9.43 0.76 12.26; Ru 6.74 0.75 12.26; Ru 4.06 0.78 12.27; Ru 10.77 3.10 12.28; Ru 8.07 3.09 12.33; Ru 5.38 3.11 12.26; Ru 2.69 3.11 12.26; Ru 0.00 3.11 12.31; Ru 9.43 5.45 12.30; Ru 6.74 5.45 12.29; Ru 4.05 5.47 12.29; Ru 1.35 5.46 12.31; Ru 8.07 7.80 12.31; Ru 2.72 7.81 12.32; Ru 0.00 7.76 12.28; Ru -2.70 7.77 12.25; Ru 6.76 10.14 12.33; Ru 4.07 10.10 12.33; Ru -1.32 10.11 12.30; Ru -4.03 10.13 12.30"}, "run_times": ["search for a layer's packing with the learned potential PET-MAD and D3(BJ), 10 runs (118 to 280 atoms): 264 to 1,515 s each on 32 vCPUs (AMD EPYC, Intel Xeon).", "r²SCAN+rVV10 relaxation, with the learned potential PET-MAD choosing the steps, 3 runs (100 to 244 atoms): 104 to 1,023 s each on 16 vCPUs (AMD EPYC).", "r²SCAN+rVV10 single point, with a search for lower electronic states, 13 runs (100 to 280 atoms): 1,628 to 3,493 s each on 16 vCPUs (AMD EPYC).", "anneals by molecular dynamics, and relaxations with a learned potential, and not DFT, 10 runs (118 to 280 atoms): 51 to 194 s each on one shared H100.", "r²SCAN+rVV10 start of a relaxation, with the learned potential PET-MAD choosing the steps, 49 runs (118 to 280 atoms): 234 to 1,104 s each on 16 vCPUs (AMD EPYC, Intel Xeon).", "r²SCAN+rVV10 relaxation of a molecule in the DFT code, with the learned potential PET-MAD choosing the steps, 2 runs (2 to 19 atoms): 11 to 40 s each on 8 vCPUs (AMD EPYC).", "r²SCAN+rVV10 single point of a molecule in the DFT code, with a search for lower electronic states, 2 runs (2 to 19 atoms): 20 to 58 s each on 8 vCPUs (AMD EPYC).", "search for a layer's weakest molecule with the learned potential PET-MAD and D3(BJ) (262 atoms): 374 s on 16 vCPUs (AMD EPYC).", "rev-vdW-DF2 single point, with a search for lower electronic states, 12 runs (100 to 280 atoms): 755 to 1,507 s each on 16 vCPUs (AMD EPYC).", "optB88-vdW single point, with a search for lower electronic states, 12 runs (100 to 280 atoms): 708 to 1,504 s each on 16 vCPUs (AMD EPYC).", "RPBE single point, with a search for lower electronic states, 12 runs (100 to 280 atoms): 720 to 1,687 s each on 16 vCPUs (AMD EPYC).", "rev-vdW-DF2 single point of a molecule in the DFT code, with a search for lower electronic states, 2 runs (2 to 19 atoms): 18 to 37 s each on 8 vCPUs (AMD EPYC).", "optB88-vdW single point of a molecule in the DFT code, with a search for lower electronic states, 2 runs (2 to 19 atoms): 16 to 42 s each on 8 vCPUs (AMD EPYC).", "RPBE single point of a molecule in the DFT code, with a search for lower electronic states, 2 runs (2 to 19 atoms): 9 to 25 s each on 8 vCPUs (AMD EPYC).", "r²SCAN+rVV10 single point, with a search for lower electronic states, 3 runs (100 to 262 atoms): 1,079 to 1,761 s each on 32 vCPUs (AMD EPYC, Intel Xeon)."]}